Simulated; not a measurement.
{"formula": "Y6GaBi2", "space_group": "P-62m", "property": "electric field gradients and quadrupole couplings", "method": {"name": "r²SCAN+rVV10", "program": "dft", "known_error": "In our tests on 74 crystals, none a known magnet or with a U, 83 quadrupole couplings lay typically 10% from the measured ones, but small ones can be far off, and in four salts with nearly degenerate d orbitals Fe's Mössbauer splittings were mostly 1.6 to 3 times too large."}, "notes": ["The gradients are for atoms at rest. Vzz is the tensor's principal value of largest size. A coupling is the size of eQVzz/h, for the isotope's tabulated quadrupole moment Q (Stone, IAEA, INDC(NDS)-0833, 2021, and for Bi arXiv:2503.19488). A site's number counts its element's sites in the structure's order. The gradients are calculated with harder PAW data than usual, which can change the gradients at elements other than Bi by about a tenth.", "Spin–orbit coupling is left out, which can move the gradients at and beside Bi. In our tests it moved some heavy elements' by next to nothing, and Bi's in Bi₂Se₃ by over half.", "The gradients are those of the magnetic state, whose order, uneven filling of the orbitals or slight distortion can give a site a gradient or an asymmetry that the structure's symmetry forbids. Where it makes a site's atoms differ, the largest is given. An NQR line leaves out the hyperfine field of that order, which would split it.", "The remaining notes are on the crystal's structure and ground state.", "r²SCAN+rVV10 can give a metal moments that are too large, or that the real one lacks, and can choose the wrong order."], "caution": "Some of these results are doubtful; see the notes after them.", "structure": {"cell": {"a": 8.23, "c": 4.382}, "sites": [["Y", "3f", 0.4039, 0, 0], ["Y", "3g", 0.7596, 0, 0.5], ["Ga", "1a", 0, 0, 0], ["Bi", "2d", "1/3", "2/3", 0.5]], "relaxed_in": "r²SCAN+rVV10", "starting_structure": "a calculated one, made by putting other elements into a structure from the Materials Project or the Crystallography Open Database and relaxing it with the learned potential PET-OMat"}, "values": {"sites": {"Y1": {"Vzz_1e21_V_per_m2": -3.19, "asymmetry": 0.49}, "Y2": {"Vzz_1e21_V_per_m2": 2.87, "asymmetry": 0.43}, "Ga": {"Vzz_1e21_V_per_m2": -7.91, "asymmetry": 0.0, "isotope": "69Ga", "quadrupole_coupling_size_MHz": 32.7, "highest_NQR_line_MHz": 16.4}, "Bi": {"Vzz_1e21_V_per_m2": 0.63, "asymmetry": 0.0, "Vzz_axis": "along c", "isotope": "209Bi", "quadrupole_coupling_size_MHz": 6.38, "highest_NQR_line_MHz": 1.06}}}, "ground_state": {"method": "r²SCAN+rVV10", "program": "dft", "energy_above_hull_meV_per_atom": 0, "magnetic_order": "ferromagnetic"}, "notes_on_the_results": {"notes": ["By Löwdin's projections, Bi's p orbital along the axis of Vzz holds 1.31 electrons, and the two across it 1.30 each on average. These counts move charge from anions to cations, so they compare only between sites with like neighbours, and to about 0.03 electron. In our tests an imbalance of under 0.2 electron followed the gradient poorly.", "At Y1, Y2 and Ga, a coarser mesh of k-points may change the gradient by up to a quarter, or by 0.04 × 10²¹ V/m² where it is small."]}, "run_times": {"this_property": ["r²SCAN+rVV10 single point with electric field gradients, 2 runs (9 atoms, spin-polarised, 800 eV cutoff): 4.6 min (960 k-points) and 5.9 min (1,900 k-points) on 16 vCPUs (AMD EPYC).", "r²SCAN+rVV10 single point (9 atoms, 396 k-points, spin-polarised): 40 s on 16 vCPUs (AMD EPYC).", "Together these used 3.0 vCPU-hours."]}}